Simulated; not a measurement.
{"formula": "SrCa2WN4", "space_group": "Pmn2_1", "property": "band gap under pressure", "method": {"name": "r²SCAN, from cells of slightly less and more volume with the shape and atoms relaxed, at 0 K", "program": "dft", "known_error": "In our tests of r²SCAN on nine mostly stiff crystals without moments, the gap's dE/d ln V was on average 1.0 eV from the measured one and its dE/dP 7 meV per GPa, though a soft crystal's error per GPa can be many times that."}, "notes": ["The slopes leave out spin–orbit coupling, which can change them.", "The remaining notes are on the crystal's structure and ground state.", "The gap in r²SCAN is typically 20 to 30% too narrow, by our tests."], "caution": "Some of these results are doubtful; see the notes after them.", "values": {"gap_slope_with_pressure_meV_per_GPa": null, "gap_slope_with_log_volume_eV": null, "least_direct_gap_slope_with_log_volume_eV": null, "hydrostatic_bulk_modulus_GPa": 76.4}, "structure": {"cell": {"a": 7.8, "b": 6.479, "c": 5.544}, "sites": [["Sr", "2a", 0, 0.1552, 0], ["Ca", "4b", 0.245, 0.3265, 0.4922], ["W", "2a", 0, 0.8149, 0.4651], ["N", "2a", 0, 0.1023, 0.5287], ["N", "2a", 0, 0.7974, 0.1324], ["N", "4b", 0.2031, 0.6826, 0.5658]], "relaxed_in": "r²SCAN", "starting_structure": "a calculated one from the Alexandria database"}, "ground_state": {"method": "r²SCAN", "program": "dft", "energy_above_hull_meV_per_atom": 18, "band_gap_eV": 3.09, "band_gap_with_spin_orbit_eV": 3.09, "magnetic_order": "none"}, "notes_on_the_results": {"notes": ["With 2% less and more volume (steps of 0.02 in ln V), and the shape and atoms relaxed, the pressure changes by +1.52 and −1.53 GPa, which is a bulk modulus of 76.4 GPa. Each 1% of volume changes a by −0.16%, b by 0.32% and c by 0.84%.", "The r²SCAN gap changes by +35 meV when squeezed and by −51 meV when stretched. Those make no single slope. The squeezed side alone gives a dE/d ln V of −1.75 eV and the stretched side −2.54, and neither counts as a result.", "The least direct gap changes by +37 meV when squeezed and by −53 meV when stretched. Those make no single slope. The squeezed side alone gives a dE/d ln V of −1.84 eV and the stretched side −2.64, and neither counts as a result.", "The remaining notes are on the crystal's structure and ground state.", "The crystal lies 18 meV per atom above another structure of this formula, a measured one (COD 7222546) in space group Pbca."]}, "run_times": {"this_property": ["r²SCAN relaxation in a fixed cell, 8 runs (16 atoms, 144 k-points): from 13 s (1 step) to 26 s (5 steps) on 16 vCPUs (AMD EPYC), summing to 2.8 min.", "r²SCAN single point with band energies, 3 runs (16 atoms, 36 k-points): from 11 s to 13 s (both of those: bands at 49 k-points) on 16 vCPUs (AMD EPYC), summing to 36 s.", "Together these used 55 vCPU-minutes."]}}